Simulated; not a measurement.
{"formula": "Ti3MnCu2Al3", "space_group": "P-62m", "property": "optical response and colour of a metal", "method": {"name": "r²SCAN", "program": "dft", "known_error": "In our tests on 21 metals, its reflectance near 633 nm missed the measured one by 4 percentage points in the median, but by 19 to 28 in copper, TiN and AuAl₂, and in an earlier test by 38 in VN."}, "notes": ["The spectrum is that of independent particles, without local fields or spin–orbit coupling. The free electrons' damping isn't calculated, but taken as 0.1 eV. The transitions between bands are smeared by 0.1 eV, and their lifetimes, which would smooth peaks and dips, are left out.", "A reflectance is a flat surface's at normal incidence, and the colour is that of its mirror reflection in daylight. They and ε are means over polarisations. The film is free-standing and has that mean ε, and the sunlight is AM1.5G. The sphere is far smaller than the wavelength, and a value for a range is a mean over photon energy. The dip is the lowest clear local minimum from 390 to 750 nm, and its place is only rough.", "r²SCAN puts the filled d bands of Cu too high, so any transitions from them begin too low, in a true metal by some tenths of an eV.", "The lowest plasmon is taken as the first energy at which ε₁ rises through zero with an ε₂ under 2, or under 5 if that zero is sharp. The strongest peak of energy loss can lie far higher. Over 8 eV ε₁ often grazes zero, so the plasmon can be many eV wide, and another zero could have counted. Its energy hasn't been tested against measurement."], "values": {"unscreened_plasma_energy_of_free_electrons_eV": 2.96, "least_unscreened_plasma_energy_over_polarisations_eV": 2.52, "polarisation_of_plasmon_and_onset": "along c", "lowest_plasmon_eV": 16.09, "interband_onset_eV": null, "reflectance_percent": {"450 nm": 51, "550 nm": 57, "633 nm": 62, "650 nm": 62}, "permittivity_at_633_nm": {"ε1": -3.0, "ε2": 30}, "dip_in_reflectance": {"wavelength_nm": 400, "reflectance_percent": 46}, "interband_ε2": {"0.5 eV": 35, "0.75 eV": 27, "1 eV": 29, "1.25 eV": 31, "1.5 eV": 33, "2 eV": 27, "3 eV": 15, "5 eV": 12}, "plasmonic_quality_−ε1/ε2_at_633_nm": 0.1, "colour_CIELAB": {"L*": 80, "a*": 1, "b*": 6, "C*": 6}, "sunlight_absorbed_by_an_opaque_piece_percent": 43, "daylight_through_a_10_nm_film_percent": 19, "width_of_hyperbolic_range_eV": 0.0, "absorption_of_a_small_sphere_in_water_um2_per_um3": {"400 to 700 nm": 13, "700 to 1350 nm": 3.4}, "mean_interband_ε2_from_800_to_2500_nm": 31}, "structure": {"cell": {"a": 7.135, "c": 2.965}, "sites": [["Ti", "3f", 0.2658, 0, 0], ["Mn", "1b", 0, 0, 0.5], ["Cu", "2c", "1/3", "2/3", 0], ["Al", "3g", 0.6142, 0, 0.5]], "relaxed_in": "r²SCAN", "starting_structure": "a calculated one from the Alexandria database"}, "ground_state": {"method": "r²SCAN", "program": "dft", "energy_above_hull_meV_per_atom": 122, "magnetic_order": "none"}, "notes_on_the_results": {"notes": ["The free electrons' plasma energy is 2.96 eV (2.5 across c and 3.7 along c). The plasmon is given for light polarised along c, where the crystal conducts best. That polarisation's ε₁ first rises through zero at 0.90 eV, but with an ε₂ of 31 that is too damped to count as a plasmon. The lowest zero that is sharp, or has little loss, is the plasmon at 16.09 eV.", "Up to 8 eV, the mean ε₂ of the transitions between bands has a local peak of 35 at 1.7 eV. For light polarised along c, the ε₂ of the transitions between bands is already over 1 at 0.3 eV, the lowest energy that is looked at, so no onset is given. A clear window, in which it stays under 1 just above the plasmon, is looked for only where the plasmon lies under 5 eV.", "At 633 nm, depending on the polarisation, it reflects 63% across c and 59% along c, a contrast of 4 points.", "The absorption of a small sphere of it in water has no strong, clear peak between 0.5 and 5 eV, but rises to 44 μm² per μm³ by 5 eV. The sphere's plasmon needs ε₁ near −3.5 and a small ε₂.", "From 2.36 eV to 3.06 eV, ε₁ is negative for one polarisation and positive for another, and that is the widest of several such stretches. But to count as hyperbolic it has to be larger in size than ε₂ in both, and no such range is 0.05 eV wide. Within that stretch it comes nearest at 2.96 eV, where ε is 2.8 + 16i across c and −2.1 + 13i along c."]}, "run_times": {"this_property": ["r²SCAN single point with independent-particle optics (9 atoms, 540 k-points, 112 bands, k·p interpolation between the k-points): 77 s on 4 vCPUs (AMD EPYC)."]}}